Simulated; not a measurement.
{"formula": "FeSbO4", "space_group": "I-4m2", "property": "magnetic ground state among collinear orders", "method": {"name": "r²SCAN+U (U = 2.5 eV on Fe)", "program": "dft", "known_error": "On oxides and halides with a U in our tests, it told rightly whether a magnet has a net moment or is an antiferromagnet in 158 of 184, missed measured ordered moments by 0.3 μB on average, and gave an order to 10 of 11 that really have none. Its competing phases and elements may have used any of our builds. Put on one zero, their energies agreed within 0.13 meV per atom in nine of ten, but about one magnetic run in fifty ended in another state."}, "notes": ["The moments are spins alone, and a site's is that within a sphere whose radius is about 0.4 of its atom's shortest bond.", "A label such as O1 counts that element's sites, in the structure's order.", "The values with spin–orbit coupling rest on a further run, with no atom moved and the spins started along c. All the others leave it out.", "In our tests on oxides, the gap in r²SCAN with a U missed measured ones by 0.5 eV on average, and was about as often too wide as too narrow."], "caution": "Some of these results are doubtful; see the notes after them.", "values": {"magnetic_order": "antiferromagnetic", "kind_of_order_is_decided_in_this_method": true, "net_moment_μB_per_formula_unit": 0.0, "site_moments_μB": {"Fe": [3.97, -3.97], "O1": [0.07, -0.07]}, "with_spin_orbit": {"sizes_of_spin_moments_μB": {"Fe": 3.97}}, "without_it_on_the_same_k_points": {"sizes_of_spin_moments_μB": {"Fe": 3.97}}, "list_of_orders": [{"order": "the ground state's order (spins opposed in all of the Fe–Fe pairs at 3.89 Å and half at 5.66 Å)", "energy_meV_per_magnetic_atom": -164}, {"order": "spins opposed in half of the Fe–Fe pairs at 3.89 Å and half at 5.66 Å", "energy_meV_per_magnetic_atom": -85}, {"order": "spins opposed in none of the Fe–Fe pairs at 3.89 Å and all at 5.66 Å", "energy_meV_per_magnetic_atom": -2.1}, {"order": "parallel spins", "energy_meV_per_magnetic_atom": 0}]}, "structure": {"cell": {"a": 3.884, "c": 9.873}, "sites": [["Fe", "2a", 0, 0, 0], ["Sb", "2c", 0, 0.5, 0.25], ["O", "4e", 0, 0, 0.2108], ["O", "4f", 0, 0.5, 0.0517]], "relaxed_in": "r²SCAN+U (U = 2.5 eV on Fe)", "starting_structure": "a calculated one from the Alexandria database"}, "ground_state": {"method": "r²SCAN+U", "program": "dft", "energy_above_hull_meV_per_atom": 48}, "notes_on_the_results": {"notes": ["By their coarse meshes of k-points, the list's energies can be several meV off.", "The crystal lies 48 meV per atom above another structure of this formula, one from the Materials Project in space group I4_1md.", "Spins are opposed in all of the Fe–Fe pairs at 3.88 Å and in none at 5.49 Å. The spins form alternating (110) layers, 2.7 Å apart. The pairs that O bridges at over 140° are Fe–O–Fe at 3.88 Å (151°), all opposed.", "This is the lowest state found from five collinear starts. The list's distances and energies, per Fe, are from rougher runs with fewer k-points, on the structure relaxed from parallel spins. With the two compared states relaxed and with the full k-points, this state lies 168 meV per Fe below parallel spins. The list leaves out the state without moments, which lies at +2981."]}}